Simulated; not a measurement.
{"formula": "In2UBr4Cl2", "space_group": "C2/m", "property": "magnetic ground state among collinear orders", "method": {"name": "r²SCAN+U (U = 1 eV on uranium)", "program": "dft", "known_error": "On oxides and halides of Ce and uranium we have tested it on only two measured magnets, which are too few to give its error."}, "notes": ["The moments are spins alone, and a site's is that within a sphere whose radius is about 0.4 of its atom's shortest bond.", "The values with spin–orbit coupling rest on a further run, with no atom moved and the spins started along c. All the others leave it out. A small change in an actinide's spin doesn't show that the coupling matters little.", "The moments on uranium are the spins alone, without the orbital moment, which opposes the spin and is usually as large or larger. The real moments on uranium, and their order, may be quite different, or they may vanish.", "In our tests on UO₂, CeO₂ and CeF₃, the gap in r²SCAN+U was about 1 to 3 eV too narrow (against the measured gaps in Chen and Kaltsoyannis, J. Phys. Chem. C 126, 11426, 2022; Lukens et al., Chemical Science, 2023; and Itoh et al., Journal of Luminescence, 2009).", "With spin–orbit coupling a gap in r²SCAN+U is usually too narrow, so it needn't be nearer the real one than the gap without."], "caution": "Some of these results are doubtful; see the notes after them.", "values": {"magnetic_order": "ferromagnetic", "kind_of_order_is_decided_in_this_method": false, "net_moment_μB_per_formula_unit": 2.0, "magnetisation_T": 0.073, "site_moments_μB": {"U": 1.89, "Cl": -0.03}, "with_spin_orbit": {"sizes_of_spin_moments_μB": {"U": 1.78}, "net_spin_moment_μB_per_formula_unit": 1.9}, "without_it_on_the_same_k_points": {"sizes_of_spin_moments_μB": {"U": 1.89}, "net_spin_moment_μB_per_formula_unit": 2.0}, "list_of_orders": [{"order": "spins opposed in all of the U–U pairs at 6.55 Å and half at 7.50 Å", "energy_meV_per_magnetic_atom": -0.1}, {"order": "spins opposed in all of the U–U pairs at 6.55 Å and none at 7.50 Å", "energy_meV_per_magnetic_atom": -0.1}, {"order": "spins opposed in all of the U–U pairs at 6.55 Å and all at 7.50 Å", "energy_meV_per_magnetic_atom": 0.0}, {"order": "parallel spins", "energy_meV_per_magnetic_atom": 0}]}, "structure": {"cell": {"a": 12.882, "b": 7.694, "c": 6.551, "beta": 99.12}, "sites": [["In", "4i", 0.2994, 0, 0.7582], ["U", "2a", 0, 0, 0], ["Br", "8j", 0.1115, 0.252, 0.8111], ["Cl", "4i", 0.1492, 0, 0.3153]], "relaxed_in": "r²SCAN+U (U = 1 eV on uranium)", "starting_structure": "a calculated one from the Alexandria database"}, "ground_state": {"method": "r²SCAN+U", "program": "dft", "energy_above_hull_meV_per_atom": 76}, "notes_on_the_results": {"notes": ["By their coarse meshes of k-points, the list's energies can be several meV off.", "The lowest orders that were compared lie within 1 meV per magnetic atom of each other, so in this method the crystal would order only below about 10 K, if at all, unless other pairs of spins couple more strongly.", "The magnetic order is undecided, since the lowest states are too close to rank with confidence. One of them has opposed spins and no net moment, and the values are for another.", "This is the lowest state found from 11 collinear starts. The list's distances and energies, per U, are from rougher runs with fewer k-points, on the structure relaxed from parallel spins. With the full k-points, and relaxed only where that promised a gain, the best other state lies within 0.1 meV per U of it. The gap depends on the order: in r²SCAN+U and on the same k-points, another state, with opposed spins and no net moment, has a gap that is 0.09 eV wider. The list leaves out further states, from 0.0 up.", "The electrons with a U may settle in several states, and this is the lowest that a search found in this cell."]}}